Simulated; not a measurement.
{"step": "Ti(cyclo[CCHCHCHCH])* → Ti* + cyclo[CCHCHCHCH]*", "face": "Al₃Ti(110)", "about": "Part of a network of reactions for the thermal atomic layer deposition of Al3Ti on itself. The slab was cut from the crystal at rev-vdW-DF2's lattice (a = 3.833, c = 8.610 Å), and is 8.1 Å thick, with its lowest 57% of atoms held and Al outermost. In rev-vdW-DF2 it had the lowest surface energy of 23 endings of 9 low-index faces that aren't polar, each in its smallest cell, at chemical potentials midway between those of the film's equilibria with its two neighbouring solids. In rev-vdW-DF2's tests of this slab with Cl, CO and an adatom, a finer k-mesh than the energies' moved an energy of adsorption by up to 0.03 eV (1.9%), a wider cell (where the site was the same) by 0.007 eV (0.5%), and more held layers by 0.07 eV (4.5%), where the percentages are of those energies' mean size.", "method": "Plane-wave PAW DFT in our DFT code. rev-vdW-DF2 made the structures and vibrations, from starts that learned potentials proposed, and r²SCAN+rVV10, optB88-vdW and RPBE are single points on those structures. optB88-vdW is close kin to rev-vdW-DF2, so their agreement shows little, and RPBE has no dispersion, so it binds large fragments too weakly. A star marks what is adsorbed. Each fragment is alone in its cell on a clean face, where a film that grows is crowded and rough. Energies are electronic, with no zero-point energy unless they say so. The slab is Al66Ti18, with its lowest 48 atoms held, in a cell of 1.40 nm² by 25 Å, with a dipole correction. Its k-mesh is 2×2 shifted for structures and 3×3 shifted for energies, which are extrapolated from a Gaussian smearing of 0.2 eV. Each energy had a search for lower electronic states. rev-vdW-DF2's also tested for a magnet, and the other methods have spin only where it found one. Wavenumbers are with the slab held still, so by the reduced mass the stretch of a bond to one of its atoms is too low, by up to about half where that atom is much the lighter. Reactants and products are each at their lowest found, and apart, from runs that aren't among those timed here. Atoms count as bonded within 1.22 times the sum of their covalent radii plus 0.1 Å, and hollows of different stacking aren't told apart.", "search": "The learned potential PET-MAD began 32 scans, and refined the lowest, which it also tried at 24 other places. Another learned potential climbed from 32 copies of the lowest tops. DFT tried 4 of the lowest paths, and a lower one may exist. Moves between sites and conformers are taken to be faster than the step. One calculator jumped between all these structures, which is the likely cause of any warning on its trajectory's energy.", "known_errors": ["Against 15 barriers of small molecules on Ru, Rh, Ir and NiAl, derived from measurements (three are those of functionals that match molecular beams, one of them RPBE), the mean absolute error was 0.41 eV (46% of the mean size) in rev-vdW-DF2, 0.50 (55%) in r²SCAN+rVV10, 0.35 (39%) in optB88-vdW and 0.16 (18%) in RPBE. On average rev-vdW-DF2 put the 7 from the gas 0.56 eV (77%) too low, the 5 splittings on the surface 0.29 eV (31%) too low and the 3 recombinations 0.28 eV (22%) too high. In rev-vdW-DF2, 29 differences between them of over 0.2 eV (0.87 on average) were 58% off, and 86% had the right sign. So rev-vdW-DF2 missed our pass mark (0.2 eV and 25%, with differences under 50% off and 85% right in sign). RPBE met it. Trends between faces are barely tested. No measured case had a halogen, a precursor or a large ligand, or was on Mo or a silicide.", "In all 26 whole reactions that were checked against tabulated enthalpies (of metal halides, carbonyls and RuO₄), all four methods put the way from the gaseous precursor to the film too far uphill, by a mean 1.6 to 1.9 eV a molecule (47% to 57% of the mean size). Their spread doesn't show this error, and how it's shared among the steps is unknown.", "A random 162 steps were searched again on PET-MAD alone, about three times as hard and from another seed. In rev-vdW-DF2 its top was over 0.1 eV lower (about 14% of a typical barrier) in 24, and that much higher in 11. Only 10 of the lower ones were converged saddles that lead to the products, and those were at most 0.5 eV lower.", "As a test of the program alone, VASP made r²SCAN+rVV10 single points on the same structures for 1099 steps of smaller fragments without spin. Its barriers differed from our DFT code's by a mean 0.004 eV (0.6% of their mean size), and by at most 0.03."], "outcome": "The top is a saddle that was converged on DFT's forces, with a negative curvature along its mode. DFT relaxations from its two sides gave the structures before and after it. Those could stop at 0.05 eV/Å, so either may be a shelf and no true minimum.", "top_above_the_reactants_eV": {"rev-vdW-DF2": 2.01, "r²SCAN+rVV10": 2.1, "optB88-vdW": 1.95, "RPBE": 1.95, "range": "0.15 eV, 7% of their mean size (0.15 eV without RPBE)"}, "reaction_energy_eV": {"rev-vdW-DF2": 1.87, "r²SCAN+rVV10": 1.96, "optB88-vdW": 1.81, "RPBE": 1.87, "range": "0.15 eV, 8% of their mean size (0.15 eV without RPBE)", "signs": "agree"}, "rates": {"about": "By transition-state theory, at kT/h over the highest in free energy of the top and the two sides, with no tunnelling, diffusion or count of equivalent paths. Where two fragments meet, a constant is per site, and is to be multiplied by both coverages. The adsorbate's atoms vibrate harmonically on a rigid slab, with imaginary modes and those under 50 cm⁻¹ raised to that, which understates the entropy of what is loosely bound.", "°C": [200, 300, 400], "forward": {"rev-vdW-DF2_zero_point_change_to_the_top_eV": -0.05, "rev-vdW-DF2_prefactor_over_the_top_at_300_°C_per_s": "1.6e+13", "log10_rate_constant_per_s": {"rev-vdW-DF2": [-7.8, -4.1, -1.4], "r²SCAN+rVV10": [-8.7, -4.8, -2.1], "optB88-vdW": [-7.1, -3.5, -0.9], "RPBE": [-7.1, -3.5, -1.0], "range": [1.6, 1.3, 1.2], "range_without_RPBE": [1.6, 1.3, 1.2]}}, "backward": {"rev-vdW-DF2_zero_point_change_to_the_top_eV": -0.01, "rev-vdW-DF2_prefactor_over_the_top_at_300_°C_per_s": "3.6e+12", "log10_rate_constant_per_s": {"rev-vdW-DF2": [11.1, 11.4, 11.6], "r²SCAN+rVV10": [11.2, 11.4, 11.6], "optB88-vdW": [11.2, 11.4, 11.6], "RPBE": [11.8, 12.0, 12.1], "range": [0.7, 0.6, 0.5], "range_without_RPBE": [0.1, 0.0, 0.0]}}}, "in_rev-vdW-DF2": {"apart": {"Ti(cyclo[CCHCHCHCH])*": "Ti to 4 Al and 1 Ti; C to 1 Al", "Ti*": "Ti to 4 Al and 1 Ti", "cyclo[CCHCHCHCH]*": "C to 2 Al; C to 1 Al"}, "along_the_path": {"before": {"eV_against_the_top_on_the_structures_mesh": -1.71, "parting_Ti1–C2_Å": 2.44, "bonded": "Ti to 5 Al and 1 Ti; C to 2 Al; C to 1 Al"}, "top": {"eV_against_the_top_on_the_structures_mesh": 0.0, "parting_Ti1–C2_Å": 3.55, "bonded": "Ti to 4 Al and 1 Ti; C to 2 Al; C to 1 Al"}, "after": {"eV_against_the_top_on_the_structures_mesh": -0.02, "parting_Ti1–C2_Å": 3.81, "bonded": "Ti to 5 Al and 1 Ti; C to 2 Al; C to 1 Al"}}, "at_the_top": {"bonds_to_the_slab_Å": {"Ti1–Ti(s)": [2.44], "Ti1–Al(s)": [2.74, 2.77, 2.79, 2.81], "C2–Al(s)": [1.99, 2.11], "C9–Al(s)": [2.37]}, "own_bonds_Å": {"C2–C3": 1.45, "C3–C5": 1.39, "C5–C7": 1.42, "C2–C9": 1.47, "C7–C9": 1.4}, "bader_charge_e": -0.95, "bader_charges_e": {"Ti1": 0.56, "C2": -1.14, "C3": -0.08, "C5": -0.05, "C7": -0.05, "C9": -0.26}, "work_function_eV": {"clean": 4.3, "with_it": 4.21}, "d_band_centre_of_the_bonded_atoms_when_clean_eV": 1.23, "moment_of_the_cell_μB": 1.28, "largest_move_of_a_slab_atom_Å": 0.2, "wavenumbers_cm-1": "16i 62 90 103 143 178 187 217 270 573 599 704 720 817 825 836 877 993 1039 1043 1111 1133 1261 1316 1403 1439 3087 3106 3118 3129", "structure_Å": "Ti1 0.00 0.00 1.06; C2 2.62 2.36 1.53; C3 2.82 3.54 2.34; H4 2.41 4.52 2.11; C5 3.62 3.23 3.44; H6 3.94 3.92 4.21; C7 3.96 1.85 3.37; H8 4.56 1.31 4.10; C9 3.37 1.30 2.22; H10 3.38 0.25 1.95; Ti(s) 0.07 0.05 -1.37; Al(s) -1.32 -2.20 0.08; Al(s) 1.32 2.23 0.03; Al(s) 1.42 -2.16 0.06; Al(s) -1.34 2.26 0.06; Al(s) 4.20 2.10 0.15"}}, "run_times": ["a search for a fragment's poses with the learned potential PET-MAD (94 atoms): 561 s on 16 vCPUs (AMD EPYC).", "a search for a step's saddles with the learned potential PET-MAD (94 atoms): 3,141 s on 16 vCPUs (Intel Xeon).", "rev-vdW-DF2 search for a saddle and its ends in our DFT code, with the learned potential PET-MAD choosing the steps, 2 runs (94 atoms): 681 to 3,121 s each on 16 vCPUs (AMD EPYC, Intel Xeon).", "rev-vdW-DF2 relaxation of a slab in our DFT code (84 atoms): 22 s on 16 vCPUs (AMD EPYC).", "rev-vdW-DF2 single point on a slab in our DFT code, with a search for lower electronic states, 3 runs (84 to 94 atoms): 16 to 299 s each on 16 vCPUs (AMD EPYC).", "r²SCAN+rVV10 single point on a slab in our DFT code, with a search for lower electronic states, 2 runs (84 to 94 atoms): 87 to 879 s each on 16 vCPUs (AMD EPYC).", "optB88-vdW single point on a slab in our DFT code, with a search for lower electronic states, 2 runs (84 to 94 atoms): 23 to 237 s each on 16 vCPUs (AMD EPYC).", "RPBE single point on a slab in our DFT code, with a search for lower electronic states, 2 runs (84 to 94 atoms): 21 to 142 s each on 16 vCPUs (AMD EPYC).", "searches for saddles and their ends with a learned potential, and not DFT (94 atoms): 28 s on one shared H100.", "rev-vdW-DF2 force constants of an adsorbate by finite differences in our DFT code, 2 runs (94 atoms): 549 to 1,406 s each on 16 vCPUs (AMD EPYC, Intel Xeon)."]}